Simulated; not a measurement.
{"formula": "CeNi2F8", "space_group": "C2/m", "property": "altermagnetism and spin splitting", "method": {"name": "r²SCAN+U (U = 1 eV on Ce and 2.4 eV on Ni)", "program": "dft", "known_error": "Its classing of a given order agreed with a second analysis for all 137 antiferromagnets in our tests, so it is as sure as the calculated order and structure."}, "notes": ["The remaining notes are on the crystal's structure and ground state.", "In our tests on five chlorides and bromides, the gap in r²SCAN with a U was up to 1.5 eV too narrow. We have tested no fluoride, whose gap may be several eV too narrow.", "r²SCAN+U can choose the wrong magnetic order, or give one to a crystal that really has none."], "structure": {"cell": {"a": 6.299, "b": 9.621, "c": 3.897, "beta": 101.91}, "sites": [["Ce", "2a", 0, 0, 0], ["Ni", "4h", 0, 0.3402, 0.5], ["F", "4g", 0, 0.2334, 0], ["F", "4i", 0.3737, 0, 0.1794], ["F", "8j", 0.1937, 0.1262, 0.5775]], "relaxed_in": "r²SCAN+U (U = 1 eV on Ce and 2.4 eV on Ni)", "starting_structure": "a calculated one from the Alexandria database"}, "values": {"is_altermagnet": false, "largest_spin_moment_within_a_sphere_μB": 1.77}, "ground_state": {"method": "r²SCAN+U", "program": "dft", "energy_above_hull_meV_per_atom": 221, "magnetic_order": "antiferromagnetic"}, "notes_on_the_results": {"notes": ["In the calculated order, spins are parallel out to 3.60 Å, and opposed in all of the Ni–Ni pairs at 3.90 Å and in all at 4.80 Å. The real crystal's pattern can be another.", "It isn't an altermagnet, since a translation takes one spin's atoms to the other's, which makes the two spins' bands the same at every k-point. None of the orders that were searched is one."]}}